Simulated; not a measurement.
{"formula": "K2Y2NpO6", "space_group": "C2/m", "property": "magnetic ground state among collinear orders", "method": {"name": "r²SCAN", "program": "dft", "known_error": "On compounds of Ce, Yb and the actinides in our tests, it told rightly whether a magnet has a net moment or is an antiferromagnet in 29 of 41, and gave moments to 30 of 43 that have no magnetic order."}, "notes": ["The moments are spins alone, and a site's is that within a sphere whose radius is about 0.4 of its atom's shortest bond.", "The values with spin–orbit coupling rest on a further run, with no atom moved and the spins started along c. All the others leave it out. A small change in an actinide's spin doesn't show that the coupling matters little.", "A partly filled 5f shell has several states in r²SCAN, and a calculation can end in one that is up to 0.1 eV per atom above the lowest, with another gap and another ranking of the magnetic orders.", "The moments on neptunium are the spins alone, without the orbital moment, which opposes the spin and is usually as large or larger. The real moments on neptunium, and their order, may be quite different, or they may vanish.", "r²SCAN puts the filled 5f levels of neptunium too high and the empty ones too low, so the real gap may be much wider than r²SCAN's, as it was by 1.5 to 2 eV in our tests of three dioxides.", "With spin–orbit coupling a gap in r²SCAN is usually too narrow, so it needn't be nearer the real one than the gap without."], "caution": "Some of these results are doubtful; see the notes after them.", "values": {"magnetic_order": "antiferromagnetic", "kind_of_order_is_decided_in_this_method": false, "net_moment_μB_per_formula_unit": 0.0, "site_moments_μB": {"Np": [2.58, -2.58]}, "with_spin_orbit": {"sizes_of_spin_moments_μB": {"Np": 2.44}}, "without_it_on_the_same_k_points": {"sizes_of_spin_moments_μB": {"Np": 2.58}}, "list_of_orders_from_another_structure_or_filling": [{"order": "the ground state's order (spins opposed in 2/3 of the Np–Np pairs at 6.01 Å, all at 6.61 Å and none at 7.45 Å)", "energy_meV_per_magnetic_atom": -208}, {"order": "spins opposed in 2/3 of the Np–Np pairs at 6.01 Å, none at 6.61 Å and all at 7.45 Å", "energy_meV_per_magnetic_atom": -208}, {"order": "spins opposed in none of the Np–Np pairs at 6.01 Å, all at 6.61 Å and all at 7.45 Å", "energy_meV_per_magnetic_atom": 0.0}, {"order": "parallel spins", "energy_meV_per_magnetic_atom": 0}]}, "structure": {"cell": {"a": 6.02, "b": 10.409, "c": 6.605, "beta": 107.91}, "sites": [["K", "4g", 0, 0.1702, 0], ["Y", "4h", 0, 0.3346, 0.5], ["Np", "2c", 0, 0, 0.5], ["O", "4i", 0.2631, 0, 0.3261], ["O", "8j", 0.2196, 0.1686, 0.6745]], "relaxed_in": "r²SCAN", "starting_structure": "a calculated one from the Alexandria database"}, "ground_state": {"method": "r²SCAN", "program": "dft", "energy_above_hull_meV_per_atom": 53}, "notes_on_the_results": {"notes": ["By their coarse meshes of k-points, the list's energies can be several meV off.", "The runs in the list of orders had another structure, spin state or filling of the orbitals than the ground state, so their energies don't measure the coupling of its spins.", "Spins are opposed in 2/3 of the Np–Np pairs at 6.01 Å and in all at 6.60 Å. The spins form alternating (1 1 −1) layers, 4.6 Å apart. With its spins parallel, the net moment is 3.00 μB per formula unit, which counts the spin outside the spheres too.", "This is the lowest state found from seven collinear starts. The list's distances and energies, per Np, are from rougher runs with fewer k-points, on the structure relaxed from parallel spins. With the two compared states relaxed and with the full k-points, this state lies 209 meV per Np below parallel spins. The list leaves out further states, from +0.1 up.", "Its orders lie further apart than couplings of spins could put them, mostly by their fillings of the 5f orbitals, so the order is in doubt."]}}